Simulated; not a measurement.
{"formula": "C26H24CuF2N4O8", "space_group": "P-1", "property": "Bader charges", "method": {"name": "r²SCAN+rVV10, with Bader's analysis of the density", "program": "our DFT code", "known_error": "In our tests on over 100 crystals, our DFT code's and VASP's mean charges of an element differed by 0.01 e in the median, and by about 0.3 e at most, in perchlorates, where our DFT code's match a calculation with all the electrons."}, "notes": ["Sites are numbered by element in the order of the structure's list, and are given only where an element's atoms differ by 0.05 e or more.", "A Bader charge is not an oxidation state: in a salt it's usually smaller, and in an alloy it also counts how the atoms share the space.", "Our own script averages the atoms' charges, and gives any maximum of the density on a bond between two like atoms of a non-metal or metalloid to those atoms.", "The remaining notes are on the crystal's structure and ground state.", "r²SCAN binds monovalent Cu in oxides too weakly against divalent Cu and the metal, by about 0.1 eV for each Cu atom in our test against measurement. So it makes Cu₂O unstable against CuO and Cu, though the real one is stable.", "Without a U, the gap in r²SCAN+rVV10 of a compound with moments on an open d shell can be several times too narrow.", "r²SCAN+rVV10 can choose the wrong magnetic order, or give one to a crystal that really has none."], "caution": "The crystal's structure or ground state is in some doubt; see the notes after the results.", "values": {"mean_charges_e": {"N": -1.33, "H": 0.25, "Cu": 1.2, "C": 0.36, "O": -1.25, "F": -0.69}, "charges_of_unlike_sites_e": {"H1": 0.08, "H2": 0.51, "H3": 0.11, "H4": 0.13, "H5": 0.14, "H6": 0.48, "H7": 0.62, "H8": 0.62, "H9": 0.1, "H10": 0.06, "H11": 0.1, "H12": 0.1, "C1": -0.02, "C2": 1.57, "C3": 0.53, "C4": -0.02, "C5": 0.0, "C6": 0.52, "C7": 1.72, "C8": -0.03, "C9": -0.01, "C10": -0.02, "C11": 0.48, "C12": 0.01, "C13": -0.04, "O1": -1.25, "O2": -1.21, "O3": -1.27, "O4": -1.27}, "mean_basin_volumes_Å3": {"N": 15.3, "H": 4.6, "Cu": 10.2, "C": 9.9, "O": 16.6, "F": 16.0}}, "structure": {"cell": {"a": 7.258, "b": 7.647, "c": 12.288, "alpha": 74.01, "beta": 73.79, "gamma": 80.03}, "sites": [["N", "2i", 0.0047, 0.2429, 0.8762], ["N", "2i", 0.0738, 0.0912, 0.3423], ["H", "2i", 0.0826, 0.6103, -0.0021], ["H", "2i", 0.0735, -0.0304, 0.4043], ["H", "2i", 0.0855, 0.3086, 0.1347], ["H", "2i", 0.086, 0.4146, 0.5862], ["H", "2i", 0.093, 0.1214, 0.7372], ["H", "2i", 0.127, 0.0882, 0.2572], ["H", "2i", 0.3126, 0.9398, 0.0612], ["H", "2i", 0.3603, 0.1215, 0.0717], ["H", "2i", 0.353, 0.5794, 0.44], ["H", "2i", 0.4008, 0.7319, 0.2297], ["H", "2i", 0.452, 0.2437, 0.5014], ["H", "2i", 0.4689, 0.4509, 0.918], ["Cu", "1a", 0, 0, 0], ["C", "2i", 0.0005, 0.5789, 0.7125], ["C", "2i", 0.0025, 0.244, 0.3786], ["C", "2i", 0.0442, 0.5992, 0.0907], ["C", "2i", 0.0473, 0.43, 0.1685], ["C", "2i", 0.0516, 0.4151, 0.6777], ["C", "2i", 0.0527, 0.2509, 0.7613], ["C", "2i", 0.3364, 0.8053, 0.8848], ["C", "2i", 0.418, 0.5011, 0.375], ["C", "2i", 0.4279, 0.7029, 0.7926], ["C", "2i", 0.4425, 0.5864, 0.2569], ["C", "2i", 0.4501, 0.783, 0.6743], ["C", "2i", 0.4709, 0.3144, 0.4103], ["C", "2i", 0.484, 0.5158, 0.8261], ["O", "2i", 0.0602, 0.7545, 0.5168], ["O", "2i", 0.1715, 0.8906, 0.8789], ["O", "2i", 0.255, 0.0437, 0.0962], ["O", "2i", 0.4172, 0.7928, 0.9646], ["F", "2i", 0.3983, 0.964, 0.6402]], "relaxed_in": "r²SCAN+rVV10", "starting_structure": "a measured one from the Crystallography Open Database"}, "ground_state": {"method": "r²SCAN+rVV10", "program": "our DFT code", "energy_above_hull_meV_per_atom": 223, "magnetic_order": "ferromagnetic", "kind_of_order_is_decided_in_this_method": false}, "notes_on_the_results": {"notes": ["The basins leave out 4% of the cell, where the density is under 0.001 electrons per bohr³.", "The remaining notes are on the crystal's structure and ground state.", "The magnetic order is undecided, since the lowest states are too close to rank with confidence. The spins lie 7.3 Å or more apart and hardly couple, so they would be paramagnetic at all but the lowest temperatures."]}, "run_times": {"this_property": ["Our DFT code, r²SCAN+rVV10 single point with Bader charges (65 atoms, 72 k-points, spin-polarised): 2.5 min on 16 vCPUs (Intel Xeon)."]}}